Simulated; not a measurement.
{"step": "SiClF3* → SiF3* + Cl*", "face": "CoSi₂(110)", "about": "Part of a network of reactions for the thermal atomic layer deposition of CoSi2 on itself. The slab was cut from the crystal at rev-vdW-DF2's lattice (a = 5.349 Å), and is 7.6 Å thick, with its lowest 60% of atoms held and Co and Si outermost. In rev-vdW-DF2 its surface energy is 16% above that of the lowest face that was tried, (111), at chemical potentials midway between those of the film's equilibria with its two neighbouring solids. In rev-vdW-DF2's tests of this slab with Cl, CO and an adatom, a finer k-mesh than the energies' moved an energy of adsorption by up to 0.03 eV (1.8%), a wider cell (where the site was the same) by 0.02 eV (1.3%), and more held layers by 0.03 eV (1.8%), where the percentages are of those energies' mean size.", "method": "Plane-wave PAW DFT in our DFT code. rev-vdW-DF2 made the structures and vibrations, from starts that learned potentials proposed, and r²SCAN+rVV10, optB88-vdW and RPBE are single points on those structures. optB88-vdW is close kin to rev-vdW-DF2, so their agreement shows little, and RPBE has no dispersion, so it binds large fragments too weakly. A star marks what is adsorbed. Each fragment is alone in its cell on a clean face, where a film that grows is crowded and rough. Energies are electronic, with no zero-point energy unless they say so. The slab is Co30Si60, with its lowest 54 atoms held, in a cell of 1.21 nm² by 25 Å, with a dipole correction. Its k-mesh is 2×2 shifted for structures and 3×3 shifted for energies, which are extrapolated from a Gaussian smearing of 0.2 eV. Each energy had a search for lower electronic states. rev-vdW-DF2's also tested for a magnet, and the other methods have spin only where it found one. Wavenumbers are with the slab held still, so by the reduced mass the stretch of a bond to one of its atoms is too low, by up to about half where that atom is much the lighter. Reactants and products are each at their lowest found, and apart, from runs that aren't among those timed here. For a metal complex that any cycle doses, a whole silane, H2, O2, O3 and N2O, that is only among the forms in which it lands from the gas. Free molecules and solids were relaxed in rev-vdW-DF2 too, in cells and meshes of their own, and each method has one cutoff for them and the slab. Atoms count as bonded within 1.22 times the sum of their covalent radii plus 0.1 Å, and hollows of different stacking aren't told apart.", "search": "The learned potential PET-MAD began 18 scans and 40 guesses with the bonds half made, and refined the lowest, which it also tried at 24 other places. Another learned potential climbed from 32 copies of the lowest tops. DFT tried 3 of the lowest paths, and a lower one may exist. Moves between sites and conformers are taken to be faster than the step. One calculator jumped between all these structures, which is the likely cause of any warning on its trajectory's energy.", "known_errors": ["Against 15 barriers of small molecules on Ru, Rh, Ir and NiAl, derived from measurements (three are those of functionals that match molecular beams, one of them RPBE), the mean absolute error was 0.41 eV (46% of the mean size) in rev-vdW-DF2, 0.50 (55%) in r²SCAN+rVV10, 0.35 (39%) in optB88-vdW and 0.16 (18%) in RPBE. On average rev-vdW-DF2 put the 7 from the gas 0.56 eV (77%) too low, the 5 splittings on the surface 0.29 eV (31%) too low and the 3 recombinations 0.28 eV (22%) too high. In rev-vdW-DF2, 29 differences between them of over 0.2 eV (0.87 on average) were 58% off, and 86% had the right sign. So rev-vdW-DF2 missed our pass mark (0.2 eV and 25%, with differences under 50% off and 85% right in sign). RPBE met it. Trends between faces are barely tested. No measured case had a halogen, a precursor or a large ligand, or was on Mo or a silicide.", "A random 162 steps were searched again on PET-MAD alone, about three times as hard and from another seed. In rev-vdW-DF2 its top was over 0.1 eV lower (about 14% of a typical barrier) in 24, and that much higher in 11. Only 10 of the lower ones were converged saddles that lead to the products, and those were at most 0.5 eV lower.", "As a test of the program alone, VASP made r²SCAN+rVV10 single points on the same structures for 1099 steps of smaller fragments without spin. Its barriers differed from our DFT code's by a mean 0.004 eV (0.6% of their mean size), and by at most 0.03."], "outcome": "The top is a saddle that was converged on DFT's forces, with a negative curvature along its mode. DFT relaxations from its two sides gave the structures before and after it. Those could stop at 0.05 eV/Å, so either may be a shelf and no true minimum.", "top_above_the_reactants_eV": {"rev-vdW-DF2": 0.55, "r²SCAN+rVV10": 0.59, "optB88-vdW": 0.58, "RPBE": 0.86, "range": "0.31 eV, 48% of their mean size (0.04 eV without RPBE)"}, "top_above_the_free_molecule_eV": {"rev-vdW-DF2": 0.26, "r²SCAN+rVV10": 0.21, "optB88-vdW": 0.2, "RPBE": 1.0, "range": "0.80 eV, 192% of their mean size (0.06 eV without RPBE)", "signs": "agree"}, "reaction_energy_eV": {"rev-vdW-DF2": -0.79, "r²SCAN+rVV10": -0.91, "optB88-vdW": -0.73, "RPBE": -0.44, "range": "0.47 eV, 66% of their mean size (0.18 eV without RPBE)", "signs": "agree"}, "rates": {"about": "By transition-state theory, at kT/h over the highest in free energy of the top and the two sides, with no tunnelling, diffusion or count of equivalent paths. Where two fragments meet, a constant is per site, and is to be multiplied by both coverages. The adsorbate's atoms vibrate harmonically on a rigid slab, with imaginary modes and those under 50 cm⁻¹ raised to that, which understates the entropy of what is loosely bound.", "°C": [200, 300, 400], "forward": {"rev-vdW-DF2_zero_point_change_to_the_top_eV": -0.03, "rev-vdW-DF2_prefactor_over_the_top_at_300_°C_per_s": "5.9e+11", "log10_rate_constant_per_s": {"rev-vdW-DF2": [6.2, 7.2, 7.9], "r²SCAN+rVV10": [5.8, 6.8, 7.6], "optB88-vdW": [5.9, 7.0, 7.7], "RPBE": [2.9, 4.5, 5.6], "range": [3.3, 2.7, 2.3], "range_without_RPBE": [0.4, 0.4, 0.3]}}, "backward": {"rev-vdW-DF2_zero_point_change_to_the_top_eV": -0.01, "rev-vdW-DF2_prefactor_over_the_top_at_300_°C_per_s": "2.8e+12", "log10_rate_constant_per_s": {"rev-vdW-DF2": [-1.8, 0.7, 2.4], "r²SCAN+rVV10": [-3.5, -0.7, 1.3], "optB88-vdW": [-1.4, 1.0, 2.7], "RPBE": [-1.4, 1.1, 2.8], "range": [2.1, 1.8, 1.5], "range_without_RPBE": [2.1, 1.7, 1.4]}}, "from_the_gas": {"about": "Of an ideal gas that is trapped at every collision, and then either leaves or takes this step, on 15 sites a nm².", "collisions_per_site_and_s_at_10_Pa": [7400.0, 6700.0, 6200.0], "log10_chance_per_collision": {"rev-vdW-DF2": [-6.9, -6.3, -5.8], "r²SCAN+rVV10": [-6.4, -5.8, -5.4], "optB88-vdW": [-6.3, -5.8, -5.3], "RPBE": [-14.8, -12.8, -11.3], "range": [8.5, 7.0, 6.0], "range_without_RPBE": [0.6, 0.5, 0.5]}}}, "in_rev-vdW-DF2": {"apart": {"SiClF3*": "no bond to the slab", "Cl*": "Cl to 1 Co and 1 Si", "SiF3*": "Si to 1 Co"}, "along_the_path": {"before": {"eV_against_the_top_on_the_structures_mesh": -0.53, "parting_Si2–Cl5_Å": 2.02, "bonded": "no bond to the slab"}, "top": {"eV_against_the_top_on_the_structures_mesh": 0.0, "parting_Si2–Cl5_Å": 2.21, "bonded": "Si to 1 Si; Cl to 1 Co"}, "after": {"eV_against_the_top_on_the_structures_mesh": -0.98, "parting_Si2–Cl5_Å": 3.71, "bonded": "Si to 1 Si; Cl to 1 Co and 1 Si"}}, "at_the_top": {"bonds_to_the_slab_Å": {"Si2–Si(s)": [2.72], "Cl5–Co(s)": [2.37]}, "own_bonds_Å": {"F1–Si2": 1.63, "Si2–F3": 1.61, "Si2–F4": 1.61, "Si2–Cl5": 2.21}, "bader_charge_e": -0.32, "bader_charges_e": {"F1": -0.86, "Si2": 2.88, "F3": -0.83, "F4": -0.86, "Cl5": -0.64}, "work_function_eV": {"clean": 5.09, "with_it": 5.61}, "d_band_centre_of_the_bonded_atoms_when_clean_eV": -1.17, "largest_move_of_a_slab_atom_Å": 0.11, "wavenumbers_cm-1": "65i 38 45 72 77 111 161 205 271 291 357 420 722 835 863", "structure_Å": "F1 0.00 0.00 2.48; Si2 0.40 1.56 2.73; F3 0.14 1.61 4.31; F4 1.98 1.85 2.74; Cl5 -1.19 3.07 2.44; Si(s) 0.39 1.83 0.02; Co(s) -1.56 3.20 0.11"}}, "notes": ["SiClF3* is taken as it lands from the gas, with no full bond from its Si to the slab. A form with one may be much lower, and may be the one in which it lands on another face.", "In RPBE the reactant lies above the free molecule at this structure, so that method's rates here mean little."], "run_times": ["a search for a fragment's poses with the learned potential PET-MAD (95 atoms): 801 s on 16 vCPUs (Intel Xeon).", "a search for a step's saddles with the learned potential PET-MAD (95 atoms): 2,754 s on 16 vCPUs (Intel Xeon).", "rev-vdW-DF2 search for a saddle and its ends in our DFT code, with the learned potential PET-MAD choosing the steps, 2 runs (95 atoms): 1,029 to 1,505 s each on 16 vCPUs (Intel Xeon).", "rev-vdW-DF2 relaxation of a slab in our DFT code (90 atoms): 25 s on 16 vCPUs (AMD EPYC).", "rev-vdW-DF2 single point on a slab in our DFT code, with a search for lower electronic states, 3 runs (90 to 95 atoms): 59 to 962 s each on 16 vCPUs (AMD EPYC, Intel Xeon).", "r²SCAN+rVV10 single point on a slab in our DFT code, with a search for lower electronic states, 2 runs (90 to 95 atoms): 132 to 315 s each on 16 vCPUs (AMD EPYC, Intel Xeon).", "optB88-vdW single point on a slab in our DFT code, with a search for lower electronic states, 2 runs (90 to 95 atoms): 123 to 154 s each on 16 vCPUs (Intel Xeon).", "RPBE single point on a slab in our DFT code, with a search for lower electronic states, 2 runs (90 to 95 atoms): 38 to 76 s each on 16 vCPUs (AMD EPYC, Intel Xeon).", "searches for saddles and their ends with a learned potential, and not DFT (95 atoms): 16 s on one shared H100.", "rev-vdW-DF2 force constants of an adsorbate by finite differences in our DFT code (95 atoms): 472 s on 16 vCPUs (AMD EPYC)."]}